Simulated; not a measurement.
{"formula": "CsBaCuF6", "space_group": "C2/m", "property": "refractive index and optical absorption", "method": {"name": "r²SCAN by independent particles, moved to HSE06's gap, without excitons, local fields, phonons or spin–orbit coupling", "program": "dft", "known_error": "We have no test on magnets, and in our tests on 54 other crystals with direct gaps over 1.2 eV, it missed the refractive index measured below the gap by 3% on average."}, "notes": ["The onsets share the error of HSE06's gap. In our tests on 44 magnetic insulators of 3d metals, HSE06 missed the measured gap, mostly an edge of absorption, by 0.7 eV on average, and was usually too wide.", "The remaining notes are on the crystal's structure and ground state.", "r²SCAN can choose the wrong magnetic order, or give one to a crystal that really has none."], "caution": "Some of these results are doubtful; see the notes after them.", "values": {"refractive_index_at_long_wavelengths": 1.56, "electronic_permittivity": 2.43, "refractive_index_at_589_nm": 1.59, "refractive_index_at_589_nm_by_polarisation": {"at 5° from c": 1.53, "along b": 1.62, "nearly perpendicular to the bc plane": 1.62}, "birefringence_at_long_wavelengths": 0.079, "birefringence_at_589_nm": 0.094, "abbe_number": 18, "onset_of_direct_absorption_at_1_per_μm_eV": 3.06, "onset_above_band_gap_eV": 0.0, "onset_of_direct_absorption_at_10_per_μm_eV": 3.09, "direct_absorption_at_589_nm_per_μm": 0, "efficiency_of_an_ideal_solar_cell_0.5_μm_thick_by_direct_absorption_percent": 2.1}, "structure": {"cell": {"a": 12.484, "b": 8.324, "c": 7.999, "beta": 125.43}, "sites": [["Cs", "4i", 0.3384, 0, 0.5555], ["Ba", "4e", 0.25, 0.25, 0], ["Cu", "2a", 0, 0, 0], ["Cu", "2c", 0, 0, 0.5], ["F", "4i", 0.0706, 0, 0.8428], ["F", "4i", 0.3809, 0, 0.1772], ["F", "8j", 0.1224, 0.1502, 0.592], ["F", "8j", 0.1231, 0.1635, 0.1656]], "relaxed_in": "r²SCAN", "starting_structure": "a calculated one from the Alexandria database"}, "ground_state": {"method": "r²SCAN", "program": "dft", "energy_above_hull_meV_per_atom": 49, "magnetic_order": "antiferromagnetic", "kind_of_order_is_decided_in_this_method": false}, "notes_on_the_results": {"notes": ["Every transition is moved up by 1.89 eV, which makes the least direct gap 3.06 eV, as in HSE06. That is also its band gap.", "The transition across r²SCAN's least direct gap is weak: its Kane energy 2|p|²/m is 0.03 eV, as a mean over polarisations. No transition at that point up to 3.0 eV higher has a mean Kane energy of 1 eV. But absorption is strong just above that gap, so the transition across the least direct gap doesn't describe the edge.", "Some polarisation reaches 1 per μm at 3.06 eV, but from 3.22 to 3.43 eV none does, and only at 3.91 eV do they all. The first polarisation lies perpendicular to the bc plane and the last along b, 90° apart. In between, the strongest absorption falls back to 0.00 per μm, at 3.27 eV.", "Up to 10 eV, the mean ε₂, smoothed by 0.1 eV, has peaks of 0.58 at 4.3 eV, 1.8 at 5.1 eV, 0.70 at 5.7 eV and 4.1 at 6.6 eV.", "Sunlight (AM1.5G) offers 1.5 mA/cm² above the band gap of 3.06 eV, of which a film 500 nm thick on a mirror, with no reflection at its front, absorbs 0.8. With only the radiative loss of a perfect absorber with that gap, a film's efficiency would be 2.1%. That is as uncertain as the absorption near the edge.", "The shift exceeds the gap that it corrects, so the strength of the absorption near the edge is uncertain. Where that absorption is strong, the index is uncertain too, even at long wavelengths. In a magnet one shift for all transitions is crude, and those within an ion's own shell, which colour many such crystals, are missing.", "A weaker band lies below the main absorption, and the onset at 1 per μm may be either's.", "The remaining notes are on the crystal's structure and ground state.", "The magnetic order is undecided, since the lowest states are too close to rank with confidence. The spins lie 7.5 Å or more apart and hardly couple, so they would be paramagnetic at all but the lowest temperatures.", "The gap depends on the order: in r²SCAN and on the same k-points, another state, with a net moment of 1.0 μB per formula unit, has a gap that is 0.13 eV narrower.", "Without a U, the gap in r²SCAN of a compound with moments on an open d shell can be several times too narrow."]}, "run_times": {"this_property": ["HSE06 single point with band energies (36 atoms, 15 k-points, bands at 7 k-points, spin-polarised): 3.5 min on 32 vCPUs (Intel Xeon).", "r²SCAN single point with independent-particle optics (36 atoms, 64 k-points, 312 bands, k·p interpolation between the k-points, spin-polarised): 1.7 min on 16 vCPUs (AMD EPYC).", "r²SCAN single point with independent-particle optics (36 atoms, 64 k-points, 1 k-point for the optics, 69 empty bands, spin-polarised): 1.9 min on 16 vCPUs (Intel Xeon).", "Together these used 2.8 vCPU-hours."]}}